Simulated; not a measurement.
{"formula": "PbTe", "space_group": "Fm-3m", "property": "relaxed structure and ground state", "method": {"name": "B3LYP", "program": "dft", "in_general": "The crystal is relaxed with density functional theory in a plane-wave PAW code, using B3LYP, a hybrid functional that was fitted to molecules, with a fifth of exact exchange, with spin. DFT starts from a learned potential's guess (PET-MAD or PET-OMat) where that lies near the starting structure, and from the starting structure too where the guess goes far. A few collinear magnetic orders are tried wherever a moment survives, and the relaxation keeps the starting symmetry unless such an order lowers it. All this is at 0 K, for perfectly ordered crystals, without zero-point energy, spin–orbit coupling, a Hubbard U or long-range dispersion forces. Here r²SCAN relaxes each crystal first and searches its magnetic orders. B3LYP then relaxes it again on a coarser k-mesh, and its energy is corrected to the usual mesh by the change that r²SCAN shows between the two. In HSE06, where we tested it, that leaves an error of about 2 meV per atom in an insulator, and up to 20 in a metal. Where both functionals give a crystal no moments and a gap of over 0.15 eV, and r²SCAN shows that the coarser mesh displaces its structure, that is corrected in the same way.", "caveats": ["Spin–orbit coupling, which is left out, may narrow this gap. In our tests on 186 insulators with lead, pooled over methods from PBE and r²SCAN to hybrids and G₀W₀, it took 0.3 eV off the gap in the median, and up to 1.4."]}, "structure": {"cell": {"a": 6.667}, "sites": [["Pb", "4a", 0, 0, 0], ["Te", "4b", 0.5, 0.5, 0.5]], "relaxed_in": "B3LYP", "starting_structure": "a measured one from the Crystallography Open Database", "before_relaxation": {"space_group": "Fm-3m", "cell": {"a": 6.454}, "sites": [["Pb", "4a", 0, 0, 0], ["Te", "4b", 0.5, 0.5, 0.5]]}}, "values": {"volume_Å3_per_atom": 37.04, "density_g_per_cm3": 7.51, "formation_energy_eV_per_atom": -0.512, "band_gap_eV": 1.75, "least_direct_gap_eV": 1.75, "magnetic_order": "none"}, "measured": ["Measured at 298 K: a = 6.454 Å (Noda et al., Acta Crystallographica C, 1987; COD 9011358). The relaxed volume is 10.2% larger."], "notes_on_the_results": {"notes": ["Relaxed PbTe: space group Fm-3m, 2 atoms in the primitive cell, 37.04 Å³ per atom, 7.51 g/cm³", "Neighbours: Pb has 6 Te at 3.33 Å [PbTe₆ octahedron]. Te has 6 Pb at 3.33 Å.", "Formation energy: −0.512 eV per atom, from fcc Pb (space group Fm-3m) and trigonal Te (space group P3_121).", "Magnetism: no moments.", "r²SCAN had relaxed the crystal to 34.90 Å³ per atom.", "Band gap (B3LYP): 1.75 eV, direct, at L. Spin–orbit coupling, which is left out, may narrow this gap. In our tests on 186 insulators with lead, pooled over methods from PBE and r²SCAN to hybrids and G₀W₀, it took 0.3 eV off the gap in the median, and up to 1.4. On this structure r²SCAN's gap is 1.20 eV, and direct."]}, "run_times": {"this_calculation": ["r²SCAN single point, 4 runs (2 atoms): from 1 s (8×8×8 k-mesh) to 6 s (4×4×4 k-mesh) on 4 vCPUs (Intel Xeon), summing to 11 s.", "r²SCAN relaxation (2 atoms, 5×5×5 k-mesh, 4 steps): 5 s on 4 vCPUs (Intel Xeon).", "B3LYP relaxation (2 atoms, 4×4×4 k-mesh, 4 steps): 10 s on 16 vCPUs (Intel Xeon).", "r²SCAN single point with band energies, 2 runs (2 atoms, 5×5×5 k-mesh): 5 s (bands at 47 k-points) and 5 s (bands at 13 k-points) on 4 vCPUs (Intel Xeon).", "B3LYP single point with band energies (2 atoms, 6×6×6 k-mesh, bands at 1 k-point): 15 s on 16 vCPUs (Intel Xeon).", "Together these used 8.4 vCPU-minutes."]}}